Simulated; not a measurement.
{"formula": "Ba5InSi2", "space_group": "I4/mcm", "property": "magnetic moments under pressure", "method": {"name": "r²SCAN, from cells of slightly less and more volume with the shape and atoms relaxed, at 0 K", "program": "dft", "known_error": "In our tests of r²SCAN on three strongly magnetic metals, the net moment's fall with pressure was within 12% of the measured one in two of them, but three times too small in YFe₂, and in 29 crystals whose d ln m/d ln V was 1 or more, another meta-GGA found no magnetic order in half, and typically differed by a factor of two in the rest."}, "caution": "The crystal's structure or ground state is in some doubt; see the notes after the results.", "values": {"log_moment_slope_with_log_volume": 1.0, "hydrostatic_bulk_modulus_GPa": 23.3}, "structure": {"cell": {"a": 8.652, "c": 17.428}, "sites": [["Ba", "4c", 0, 0, 0], ["Ba", "16l", 0.1774, 0.6774, 0.1348], ["In", "4a", 0, 0, 0.25], ["Si", "8h", 0.3994, 0.8994, 0]], "relaxed_in": "r²SCAN", "starting_structure": "a calculated one from the Alexandria database"}, "ground_state": {"method": "r²SCAN", "program": "dft", "energy_above_hull_meV_per_atom": 4, "magnetic_order": "ferromagnetic"}, "notes_on_the_results": {"notes": ["With 2% less and more volume (steps of 0.02 in ln V), and the shape and atoms relaxed, in the same magnetic order, the pressure changes by +0.48 and −0.45 GPa, which is a bulk modulus of 23.3 GPa. Each 1% of volume changes a by 0.32% and c by 0.36%.", "The integral of the spin density's size, which is 0.18 μB per atom, changes by −2.07% when squeezed and by +1.92% when stretched, so d ln m/d ln V is 1.00. The net moment changes by −0.026 and +0.025 μB per formula unit.", "The remaining notes are on the crystal's structure and ground state.", "DFT often gives a metal weak moments that the real one lacks, so this one's may not be real."]}, "run_times": {"this_property": ["r²SCAN relaxation in a fixed cell, 5 runs (16 atoms, 147 k-points, spin-polarised): from 23 s (1 step) to 56 s (4 steps) on 16 vCPUs (AMD EPYC), summing to 3.2 min."]}}